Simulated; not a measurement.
{"formula": "BiCuSe2", "space_group": "Pnma", "property": "electric field gradients and quadrupole couplings", "method": {"name": "r²SCAN+rVV10", "program": "dft", "known_error": "In our tests on 74 crystals, 83 quadrupole couplings of various elements lay typically 10% from the measured ones, and within 25% four times in five, though small ones can be far off."}, "notes": ["The gradients are for atoms at rest. Vzz is the tensor's principal value of largest size. A coupling is the size of eQVzz/h, for the isotope's tabulated quadrupole moment Q (Stone, IAEA, INDC(NDS)-0833, 2021, and for Bi arXiv:2503.19488). A site's number counts its element's sites in the structure's order. The gradients are calculated with harder PAW data than usual, which can change the gradients at elements other than Bi by about a tenth.", "Spin–orbit coupling is left out, which can move the gradients at and beside Bi. In our tests it moved some heavy elements' by next to nothing, and Bi's in Bi₂Se₃ by over half.", "The remaining notes are on the crystal's structure and ground state.", "The ground state's band edges weren't searched for again with spin–orbit coupling, so its gap with that may be too wide. The ground state's two gaps alone don't show whether spin–orbit coupling has inverted the bands.", "r²SCAN+rVV10 puts Cu's and Ag's filled d levels too high, so such a compound's gap is typically 0.6 to 1.1 eV too narrow, and can close.", "With spin–orbit coupling a gap in r²SCAN+rVV10 is usually too narrow, unless the bands are inverted, so it needn't be nearer the real one than the gap without."], "caution": "The crystal's structure or ground state is in some doubt; see the notes after the results.", "values": {"sites": {"Bi": {"Vzz_1e21_V_per_m2": -31.7, "asymmetry": 0.26, "Vzz_axis": "at 22° to its shortest bond (to Se)", "isotope": "209Bi", "quadrupole_coupling_size_MHz": 324, "highest_NQR_line_MHz": 53.7}, "Cu": {"Vzz_1e21_V_per_m2": -0.33, "asymmetry": 0.3, "isotope": "63Cu", "quadrupole_coupling_size_MHz": 1.77, "highest_NQR_line_MHz": 0.896}, "Se1": {"Vzz_1e21_V_per_m2": 22.2, "asymmetry": 0.26}, "Se2": {"Vzz_1e21_V_per_m2": -13.3, "asymmetry": 0.13}}}, "structure": {"cell": {"a": 6.484, "b": 4.082, "c": 14.851}, "sites": [["Bi", "4c", 0.2299, 0.25, 0.0572], ["Cu", "4c", 0.2485, 0.25, 0.8289], ["Se", "4c", 0.1347, 0.25, 0.4002], ["Se", "4c", 0.3812, 0.25, 0.6774]], "relaxed_in": "r²SCAN+rVV10", "starting_structure": "a calculated one from the Open Quantum Materials Database"}, "ground_state": {"method": "r²SCAN+rVV10", "program": "dft", "energy_above_hull_meV_per_atom": 26, "magnetic_order": "none"}, "notes_on_the_results": {"notes": ["By Löwdin's projections, Bi's p orbital along the axis of Vzz holds 0.89 electrons, and the two across it 0.79 each on average. These counts move charge from anions to cations, so they compare only between sites with like neighbours, and to about 0.03 electron. In our tests an imbalance of under 0.2 electron followed the gradient poorly.", "The remaining notes are on the crystal's structure and ground state.", "Learned potentials relaxed some other structures of this formula and put them higher, and DFT didn't calculate them, so one may still be lower."]}, "run_times": {"this_property": ["r²SCAN+rVV10 single point with electric field gradients (16 atoms, 100 k-points, 800 eV cutoff): 34 s on 16 vCPUs (AMD EPYC).", "r²SCAN+rVV10 single point (16 atoms, 100 k-points): 18 s on 16 vCPUs (AMD EPYC).", "Together these used 14 vCPU-minutes."]}}